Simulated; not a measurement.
{"formula": "MnPd7Sb2", "space_group": "I4/mmm", "property": "Mössbauer parameters", "of": {"nucleus": "121Sb"}, "method": {"name": "r²SCAN", "program": "dft", "known_error": "In our tests its isomer shifts missed 16 measured ones by 0.5 mm/s on average, and its quadrupole couplings missed 83 measured ones of various elements, three of them Sb's, by 10% in the median."}, "notes": ["The parameters are for atoms at rest. Velocities are for the γ ray of 37.13 keV. The coupling is eQVzz, for the ground level's tabulated quadrupole moment Q of −543 mb (Stone, IAEA, INDC(NDS)-0833, 2021).", "The hyperfine field rests on the calculated magnetic order, leaves out its orbital and dipolar parts, and isn't given as a value. At Sb in Pd₂MnSb it was 15% too large (Phys. Rev. C 13, OSTI 7362589).", "The isomer shift is against InSb, from the density at the nucleus by a straight line that is fitted to the measured shifts of 16 sites. In our tests that line put InSb itself at +0.47 mm/s, and not at zero. How well it ranks similar crystals hasn't been tested.", "Spin–orbit coupling is left out, which can move the gradients at and beside Sb. In our tests it moved some heavy elements' by next to nothing, and Bi's in Bi₂Se₃ by over half.", "The gradients are those of the magnetic state, whose order, uneven filling of the orbitals or slight distortion can give a site a gradient or an asymmetry that the structure's symmetry forbids.", "The remaining notes are on the crystal's structure and ground state.", "r²SCAN can give a metal moments that are too large, or that the real one lacks, and can choose the wrong order."], "caution": "The crystal's structure or ground state is in some doubt; see the notes after the results.", "values": {"sites": {"Sb": {"isomer_shift_mm_per_s": 1.31, "quadrupole_coupling_mm_per_s": 3.48, "Vzz_1e21_V_per_m2": -7.94, "asymmetry": 0, "Vzz_axis": "along c", "contact_hyperfine_field_T": null}}}, "structure": {"cell": {"a": 4.001, "c": 21.828}, "sites": [["Mn", "2a", 0, 0, 0], ["Pd", "2b", 0, 0, 0.5], ["Pd", "4d", 0, 0.5, 0.25], ["Pd", "8g", 0, 0.5, 0.0878], ["Sb", "4e", 0, 0, 0.3331]], "relaxed_in": "r²SCAN", "starting_structure": "a calculated one from the Alexandria database"}, "ground_state": {"method": "r²SCAN", "program": "dft", "energy_above_hull_meV_per_atom": 52, "magnetic_order": "ferromagnetic", "kind_of_order_is_decided_in_this_method": false}, "notes_on_the_results": {"notes": ["At Sb the calculation gives a contact hyperfine field of +0.2 T, counted as positive along the crystal's net spin moment.", "By Löwdin's projections, Sb's valence shell holds 1.58 s and 3.32 p electrons, of which the p orbital along the axis of Vzz holds 1.16 electrons, and the two across it 1.08 each on average. These counts move charge from anions to cations, so they compare only between sites with like neighbours, and to about 0.03 electron. In our tests an imbalance of under 0.2 electron followed the gradient poorly. In a few test crystals an s electron was worth about −19 mm/s of shift, and a p electron +1.", "The remaining notes are on the crystal's structure and ground state.", "The magnetic order is undecided, since the lowest states are too close to rank with confidence."]}, "run_times": {"this_property": ["r²SCAN single point with electric field gradients, 2 runs (10 atoms, spin-polarised): 32 s (1,024 k-points) and 56 s (2,304 k-points) on 16 vCPUs (AMD EPYC).", "r²SCAN single point (10 atoms, 576 k-points, spin-polarised): 26 s on 16 vCPUs (AMD EPYC).", "Together these used 30 vCPU-minutes."]}}